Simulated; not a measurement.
{"formula": "C20H13N3S", "space_group": "P-1", "property": "band gap", "method": {"name": "HSE06, without phonons or spin–orbit coupling, but for the values that name the coupling", "program": "dft", "known_error": ""}, "notes": ["Coordinates of k are in the reciprocal axes of the conventional cell."], "structure": {"cell": {"a": 8.006, "b": 9.76, "c": 10.168, "alpha": 75.33, "beta": 79.49, "gamma": 84.21}, "sites": [["C", "2i", -0.0013, 0.1452, 0.2965], ["C", "2i", 0.0119, 0.5291, 0.1827], ["C", "2i", 0.0281, 0.1843, 0.1522], ["C", "2i", 0.0272, 0.6742, 0.3406], ["C", "2i", 0.0627, 0.4121, 0.7066], ["C", "2i", 0.0646, 0.8704, 0.9229], ["C", "2i", 0.1223, 0.9503, 0.6307], ["C", "2i", 0.1772, 0.5562, 0.1175], ["C", "2i", 0.1878, 0.9663, 0.8522], ["C", "2i", 0.1943, 0.7045, 0.2761], ["C", "2i", 0.2154, 0.0052, 0.7064], ["C", "2i", 0.2669, 0.6446, 0.1639], ["C", "2i", 0.301, 0.042, 0.8967], ["C", "2i", 0.3086, 0.7907, 0.3062], ["C", "2i", 0.3872, 0.1829, 0.5283], ["C", "2i", 0.393, 0.1242, 0.7819], ["C", "2i", 0.4363, 0.1907, 0.3008], ["C", "2i", 0.4625, 0.7968, 0.2218], ["C", "2i", 0.4826, 0.3864, 0.3833], ["C", "2i", 0.4937, 0.3259, 0.2721], ["H", "2i", 0.0295, 0.2818, 0.5726], ["H", "2i", 0.0409, 0.8414, 0.0344], ["H", "2i", 0.0598, 0.5401, 0.8513], ["H", "2i", 0.0717, 0.1911, 0.3528], ["H", "2i", 0.1246, 0.2584, 0.0986], ["H", "2i", 0.1445, 0.9801, 0.5196], ["H", "2i", 0.192, 0.4345, 0.6568], ["H", "2i", 0.2344, 0.5102, 0.0321], ["H", "2i", 0.2781, 0.8467, 0.3877], ["H", "2i", 0.3196, 0.0316, 1.0014], ["H", "2i", 0.433, 0.1381, 0.219], ["H", "2i", 0.4601, 0.6168, 0.832], ["H", "2i", 0.4846, 0.5049, 0.63], ["N", "2i", 0.3404, 0.1043, 0.6639], ["N", "2i", 0.3832, 0.1174, 0.429], ["N", "2i", 0.4278, 0.316, 0.5122], ["S", "2i", 0.4726, 0.6972, 0.0997]], "relaxed_in": "r²SCAN+rVV10", "starting_structure": "a measured one from the Crystallography Open Database"}, "values": {"band_gap_eV": 3.17, "gap_type": "direct", "valence_top_at": "zone-boundary point k = (0.5, 0, 0.5)", "conduction_bottom_at": "zone-boundary point k = (0.5, 0, 0.5)", "least_direct_gap_eV": 3.17, "band_gap_with_spin_orbit_eV": 3.18}, "ground_state": {"method": "r²SCAN+rVV10", "program": "dft", "energy_above_hull_meV_per_atom": 224, "band_gap_eV": 2.55, "magnetic_order": "none"}, "notes_on_the_results": {"notes": ["The valence bands are as high at the zone-boundary point k = (0.5, 0, 0), to within 0.01 eV.", "The gap with spin–orbit coupling is HSE06's, plus the 0.01 eV that the coupling adds to the gap in r²SCAN on this structure.", "The remaining notes are on the crystal's structure and ground state.", "Its volume ends 6% smaller than in the measured structure from which it began. The calculation leaves out thermal and zero-point expansion."]}, "run_times": {"this_property": ["HSE06 single point with band energies (74 atoms, 12 k-points, bands at 7 k-points): 81 s on 32 vCPUs (Intel Xeon).", "r²SCAN single point, 2 runs (74 atoms): 15 s (18 k-points) and 53 s (60 k-points) on 16 vCPUs (Intel Xeon).", "r²SCAN single point with band energies, 3 runs (74 atoms, 18 k-points): from 28 s (bands at 32 k-points) to 56 s (bands at 94 k-points) on 16 vCPUs (Intel Xeon), summing to 2.0 min.", "r²SCAN+SOC single point with band energies (74 atoms, 18 k-points, with a search for the band edges over many further k-points): 84 s on 16 vCPUs (Intel Xeon).", "Together these used 1.9 vCPU-hours.", "Of these, the runs added for a study of the band edges with spin–orbit coupling (methods run: r²SCAN, r²SCAN+SOC) used 73 vCPU-minutes.", "A calculation may also rest on runs that weren't added for it."]}}